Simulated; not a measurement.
{"material": "V₃Sb on ZnO(0001)", "family": "contacts to zinc oxide and gallium oxide", "design": {"semiconductor": "ZnO", "face": "(0001)", "contact": "V3Sb"}, "name": "V₃Sb on ZnO(0001)", "semiconductor": "ZnO", "semiconductor_face": "(0001)", "contact": "V3Sb", "contact_structure": "relaxed from COD 1538993", "contact_space_group": "Pm-3n", "spin": "none, so any magnetic order is left out", "terminating_element": null, "segregated_element": null, "method": "Periodic cells of alternating semiconductor and contact, each with two interfaces and its own orientation of the contact, which takes the strain. The learned potential PET-MAD chose each cell's endings and arrangement. Our DFT code then relaxed all but the semiconductor's middle in r²SCAN (PAW, 480 eV). A barrier joins r²SCAN's Fermi level to the bulk's HSE06 band edges through the electrostatic potential in that middle, with spin–orbit coupling in the valence edge. It is the named face's, and the interface energy is the mean of that face's and the opposite one's. The interface energy is against the bulk semiconductor and the strained contact, whose strain energy is the learned potential's, at the chemical potentials given, which are in the middle of any range that is left free, and against the pure element for any added atoms. That with no reservoir has each cell at the potentials that favour it least, of those that the two crystals allow. A relaxation has settled once its forces are under 0.12 eV/Å and the next step promises under 0.03 eV, or once they are under 0.35 eV/Å and two steps have gained under 0.03 eV.", "check_against_measurements": {"summary": "This method failed its comparison with measurements on such contacts. Against published electron barriers of 28 contacts on ZnO and β-Ga₂O₃, it was 0.57 eV off (root mean square), and 0.28 eV too low on average. The difference between two contacts was 0.75 eV off, which is worse than the 0.25 eV of predicting none, as it makes barriers vary with the metal far more than measured ones do. Compounds and interface energies are unchecked. That comparison came before the search was made to favour stoichiometric faces, and a rerun of most of its cases was still worse than predicting none. The calculated gaps of ZnO and β-Ga₂O₃ are only 2.50 and 4.19 eV, against a measured 3.35 (as quoted in Allen's thesis, University of Canterbury, 2008) and 4.88 (as quoted by Mock et al., Physical Review B 96, 245205, 2017), so hole barriers are probably too low. So these values are this method's, and aren't known to be a real contact's.", "properties": {}}, "notes": ["on this polar face the barrier is rough, as the potential's slope in the semiconductor's middle is followed in a straight line to the face", "every interface is clean and at 0 K; the search lets the outer 3 to 4 Å of each crystal mix, which for a reactive metal can take up most or all of the contact, as that may be only 11 Å thick", "the search is short and can miss the lowest arrangement, and the barriers have no image lowering or band bending", "the k-mesh is shifted to leave out the zone's centre, so states at a band's very edge aren't sampled; a negative barrier means that the Fermi level lies in the band, and its size is rough", "VASP supplied the band edges' small steps from the k-mesh to the true extrema, and the spin–orbit shift", "in choosing the cells, any more or less O than a stoichiometric face has was priced at whichever end of the semiconductor's range of chemical potentials favours it least", "the search could add or remove outer atoms, so the element that meets the contact needn't be the one that usually ends this face"], "caution": "Some of these results are doubtful; see the notes after them.", "electron_barrier_eV": -0.85, "hole_barrier_eV": 3.35, "hse06_band_gap_eV": 2.5, "interface_energy_J_per_m2": -0.8, "interface_energy_with_no_reservoir_J_per_m2": 1.16, "values_are": "means over the cells", "cells_without_a_result": 0, "barrier_standard_error_eV": 0.27, "barrier_standard_error_is": "from the 0.27 eV by which such a contact's cells usually scatter", "chemical_potentials_against_the_elements_eV": {"Zn": -1.64, "O": -1.64, "V": -0.19, "Sb": -0.56}, "cells": [{"contact_face": "(111)", "contact_strains_percent": [-6.6, -6.6], "area_angstrom2": 36.3, "formula": "O37Sb9V31Zn32", "electron_barrier_eV": -0.85, "hole_barrier_eV": 3.35, "interface_energy_J_per_m2": -0.8, "rough_electron_barrier_at_the_opposite_face_eV": 0.13, "depth_of_the_deepest_atom_whose_bonding_differs_from_the_bulks_angstrom": 5.0, "k_mesh": [6, 6, 1], "largest_force_eV_per_angstrom": 0.131, "relaxation_settled": true, "thickest_mixed_layer_angstrom": 1.0, "contact_atoms": 40, "contact_atoms_over_3.6_angstrom_from_the_semiconductors": 22, "structure_from_the_learned_potential": {"lattice_angstrom": [[6.478, 0.0, 0.0], [-3.239, 5.61, 0.0], [-2.771, 1.507, 37.83]], "species": ["V", "V", "V", "Sb", "V", "V", "V", "Sb", "O", "V", "V", "V", "O", "O", "O", "O", "Zn", "Zn", "Zn", "Zn", "O", "O", "O", "O", "Zn", "Zn", "Zn", "Zn", "O", "O", "O", "O", "Zn", "Zn", "Zn", "Zn", "O", "O", "O", "O", "Zn", "Zn", "Zn", "Zn", "O", "O", "O", "O", "Zn", "Zn", "Zn", "Zn", "O", "O", "O", "O", "Zn", "Zn", "Zn", "Zn", "O", "O", "O", "O", "Zn", "Zn", "Zn", "Zn", "Zn", "O", "Zn", "O", "Zn", "Zn", "O", "O", "O", "V", "O", "V", "O", "V", "O", "V", "Sb", "V", "V", "V", "Sb", "V", "V", "V", "Sb", "V", "V", "V", "Sb", "V", "V", "V", "Sb", "V", "V", "V", "Sb", "V", "V", "V", "Sb"], "cartesian_positions_angstrom": [[5.035, 0.0, -15.72], [0.811, 1.291, -15.714], [4.052, 4.271, -15.701], [3.29, 1.824, -14.941], [1.67, 3.724, -14.275], [-0.751, 2.383, -14.164], [-0.656, 5.043, -14.134], [-3.147, 5.586, -13.321], [0.216, 3.597, -12.982], [1.72, 2.102, -12.618], [3.931, 0.5, -12.607], [4.069, 2.994, -12.599], [4.744, 2.925, -10.822], [3.409, 0.023, -10.827], [1.568, 2.662, -10.776], [3.234, 5.612, -10.61], [-1.555, 4.808, -10.162], [-0.15, 1.859, -10.142], [1.709, 4.548, -10.122], [3.229, 1.852, -10.03], [-1.579, 4.697, -8.196], [-0.038, 1.895, -8.18], [1.62, 4.635, -8.167], [3.24, 1.869, -8.124], [-3.233, 5.612, -7.56], [-1.622, 2.849, -7.488], [1.584, 2.782, -7.483], [0.032, 5.589, -7.481], [0.001, 0.003, -5.584], [4.854, 2.816, -5.538], [0.007, 5.61, -5.534], [1.613, 2.8, -5.534], [1.633, 4.674, -4.898], [3.238, 1.871, -4.894], [-1.626, 4.688, -4.896], [-0.01, 1.861, -4.897], [1.619, 4.675, -2.929], [3.239, 1.87, -2.929], [-1.619, 4.675, -2.929], [0.0, 1.87, -2.929], [0.0, 0.0, -2.296], [4.858, 2.805, -2.296], [0.0, 5.61, -2.296], [1.619, 2.805, -2.296], [0.0, 0.0, -0.316], [4.858, 2.805, -0.316], [0.0, 5.61, -0.316], [1.619, 2.805, -0.316], [1.619, 4.675, 0.316], [3.239, 1.87, 0.316], [-1.619, 4.675, 0.316], [0.0, 1.87, 0.316], [1.619, 4.675, 2.296], [3.239, 1.87, 2.296], [-1.619, 4.675, 2.296], [0.0, 1.87, 2.296], [0.0, 0.0, 2.929], [4.858, 2.805, 2.929], [0.0, 5.61, 2.929], [1.619, 2.805, 2.929], [-0.027, 0.07, 4.917], [4.893, 2.763, 4.948], [-0.012, 5.589, 4.958], [1.608, 2.787, 4.953], [1.646, 4.665, 5.511], [3.241, 1.861, 5.338], [-1.688, 4.662, 5.414], [0.041, 1.876, 5.808], [-0.055, 0.242, 7.896], [-1.814, 4.594, 7.404], [-1.407, 2.707, 7.81], [1.605, 4.686, 7.511], [-0.148, 5.467, 7.856], [1.444, 2.76, 8.114], [3.29, 1.87, 8.185], [-0.874, 1.401, 9.473], [-0.731, 5.552, 9.762], [3.854, 1.172, 10.105], [0.896, 3.155, 10.021], [-0.139, 1.997, 11.143], [1.294, 5.4, 11.149], [-0.359, 4.395, 11.244], [3.092, 2.154, 11.419], [1.964, 3.653, 11.551], [-2.592, 5.287, 12.276], [4.486, 2.711, 12.74], [2.209, 1.588, 13.08], [4.493, 0.122, 13.068], [0.431, 3.331, 13.739], [2.97, 3.915, 14.495], [-0.26, 0.931, 14.531], [-1.152, 5.247, 14.57], [3.776, 1.526, 15.271], [1.286, 4.682, 16.016], [1.29, 2.039, 16.037], [-1.008, 3.369, 16.08], [-2.722, 5.229, 16.799], [-1.182, 1.49, 17.564], [2.999, 2.814, 17.56], [2.999, 0.172, 17.547], [0.529, 3.366, 18.321], [1.29, 0.946, 19.077], [-1.949, 3.906, 19.081], [2.24, 5.231, 19.081], [3.766, 1.487, 19.832], [2.054, 3.358, 20.598], [-0.233, 4.685, 20.606], [-0.242, 2.034, 20.593], [-2.715, 5.23, 21.358]]}, "structure_relaxed_in_r2scan": {"lattice_angstrom": [[6.478, 0.0, 0.0], [-3.239, 5.61, 0.0], [-2.707, 1.429, 37.762]], "species": ["V", "V", "V", "Sb", "V", "V", "V", "Sb", "O", "V", "V", "V", "O", "O", "O", "O", "Zn", "Zn", "Zn", "Zn", "O", "O", "O", "O", "Zn", "Zn", "Zn", "Zn", "O", "O", "O", "O", "Zn", "Zn", "Zn", "Zn", "O", "O", "O", "O", "Zn", "Zn", "Zn", "Zn", "O", "O", "O", "O", "Zn", "Zn", "Zn", "Zn", "O", "O", "O", "O", "Zn", "Zn", "Zn", "Zn", "O", "O", "O", "O", "Zn", "Zn", "Zn", "Zn", "Zn", "O", "Zn", "O", "Zn", "Zn", "O", "O", "O", "V", "O", "V", "O", "V", "O", "V", "Sb", "V", "V", "V", "Sb", "V", "V", "V", "Sb", "V", "V", "V", "Sb", "V", "V", "V", "Sb", "V", "V", "V", "Sb", "V", "V", "V", "Sb"], "cartesian_positions_angstrom": [[5.053, 0.02, -15.766], [0.866, 1.333, -15.749], [4.078, 4.3, -15.728], [3.345, 1.846, -14.933], [1.688, 3.746, -14.281], [-0.71, 2.482, -14.13], [-0.662, 5.06, -14.214], [-3.127, 5.645, -13.382], [0.269, 3.759, -12.932], [1.715, 2.183, -12.642], [3.979, 0.291, -12.639], [4.076, 3.063, -12.607], [4.746, 2.901, -10.823], [3.386, -0.023, -10.797], [1.563, 2.662, -10.754], [3.219, 5.588, -10.49], [-1.561, 4.788, -10.146], [-0.152, 1.849, -10.145], [1.686, 4.529, -10.081], [3.228, 1.819, -10.077], [-1.578, 4.679, -8.162], [-0.042, 1.891, -8.161], [1.609, 4.619, -8.116], [3.237, 1.855, -8.14], [-3.235, 5.604, -7.584], [-1.633, 2.829, -7.493], [1.59, 2.759, -7.487], [0.025, 5.589, -7.48], [-0.001, -0.003, -5.58], [4.849, 2.809, -5.528], [0.004, 5.606, -5.518], [1.612, 2.79, -5.522], [1.633, 4.668, -4.91], [3.236, 1.866, -4.897], [-1.631, 4.684, -4.906], [-0.014, 1.854, -4.907], [1.619, 4.675, -2.929], [3.239, 1.87, -2.929], [-1.619, 4.675, -2.929], [0.0, 1.87, -2.929], [0.0, 0.0, -2.296], [4.858, 2.805, -2.296], [0.0, 5.61, -2.296], [1.619, 2.805, -2.296], [0.0, 0.0, -0.316], [4.858, 2.805, -0.316], [0.0, 5.61, -0.316], [1.619, 2.805, -0.316], [1.619, 4.675, 0.316], [3.239, 1.87, 0.316], [-1.619, 4.675, 0.316], [0.0, 1.87, 0.316], [1.619, 4.675, 2.296], [3.239, 1.87, 2.296], [-1.619, 4.675, 2.296], [0.0, 1.87, 2.296], [0.0, 0.0, 2.929], [4.858, 2.805, 2.929], [0.0, 5.61, 2.929], [1.619, 2.805, 2.929], [-0.065, 0.086, 4.909], [4.83, 2.794, 4.919], [-0.08, 5.639, 4.926], [1.537, 2.827, 4.914], [1.572, 4.707, 5.474], [3.167, 1.915, 5.506], [-1.721, 4.68, 5.445], [-0.028, 1.915, 5.754], [-0.121, 0.232, 7.941], [-1.85, 4.625, 7.45], [-1.495, 2.696, 7.829], [1.534, 4.749, 7.465], [-0.194, 5.589, 7.858], [1.42, 2.843, 8.054], [3.138, 1.948, 7.526], [-0.951, 1.432, 9.452], [-0.623, 5.656, 9.756], [4.016, 0.981, 10.414], [0.964, 3.093, 9.968], [0.009, 1.994, 11.214], [1.601, 5.187, 11.084], [-0.209, 4.408, 11.269], [3.29, 2.247, 11.393], [2.022, 3.502, 11.584], [-2.45, 5.235, 12.248], [4.641, 2.63, 12.768], [2.365, 1.526, 13.023], [4.646, 0.06, 12.974], [0.563, 3.261, 13.744], [3.079, 3.878, 14.47], [-0.136, 0.859, 14.486], [-1.029, 5.172, 14.534], [3.893, 1.457, 15.226], [1.412, 4.635, 15.971], [1.428, 1.968, 16.007], [-0.915, 3.312, 15.999], [-2.601, 5.17, 16.753], [-1.05, 1.42, 17.508], [3.095, 2.771, 17.489], [3.1, 0.116, 17.507], [0.632, 3.308, 18.263], [1.406, 0.893, 19.003], [-1.829, 3.851, 19.021], [2.322, 5.188, 18.997], [3.875, 1.444, 19.755], [2.18, 3.302, 20.54], [-0.147, 4.648, 20.534], [-0.145, 1.983, 20.549], [-2.623, 5.179, 21.266]]}}], "notes_on_the_results": {"notes": ["in cell 1 one or more of the contact's atoms have at least four O neighbours, as in their oxide, which the mixed layer's thickness can miss; the barrier is that of this reacted interface", "in cell 1 the two interfaces together hold much more O than the semiconductor's formula gives, as the search could add and remove atoms; a real contact with less O to draw on could have another barrier", "at electron barriers under 0.37 eV the Fermi level is inside r²SCAN's own conduction band, whose electrons may hold the barrier up", "a negative interface energy may mean that the two crystals gain by reacting, or may come from where a free chemical potential was put in its range. The barrier is that of the arrangements found, and another search could give a different one", "the search could add or remove atoms at the chemical potentials given, as if from a reservoir, and the interface energy includes what that gained; had the two crystals been their only source, with pure elements left over, the same cells would give 1.16 J/m², or less if those elements reacted in turn"]}, "run_times": ["structure search with the learned potential PET-MAD (109 atoms): 713 s on 16 vCPUs (AMD EPYC).", "r²SCAN relaxation in our DFT code (109 atoms): 270 s on 16 vCPUs (AMD EPYC).", "r²SCAN single point in our DFT code (109 atoms): 434 s on 16 vCPUs (AMD EPYC)."]}